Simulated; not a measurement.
{"formula": "BaTlInAs2", "space_group": "C2/m", "property": "electric field gradients and quadrupole couplings", "method": {"name": "r²SCAN+rVV10", "program": "dft", "known_error": "In our tests on 74 crystals, 83 quadrupole couplings of various elements lay typically 10% from the measured ones, and within 25% four times in five, though small ones can be far off."}, "notes": ["The gradients are for atoms at rest. Vzz is the tensor's principal value of largest size. A coupling is the size of eQVzz/h, for the isotope's tabulated quadrupole moment Q (Stone, IAEA, INDC(NDS)-0833, 2021). A site's number counts its element's sites in the structure's order.", "Spin–orbit coupling is left out, which can move the gradients at and beside Tl and In. In our tests it moved some heavy elements' by next to nothing, and Bi's in Bi₂Se₃ by over half.", "We haven't compared a gradient at Tl with measurement, so the known error doesn't cover it."], "caution": "Some of these results are doubtful; see the notes after them.", "values": {"sites": {"Ba": {"Vzz_1e21_V_per_m2": 3.39, "asymmetry": 0.34, "isotope": "137Ba", "quadrupole_coupling_size_MHz": 19.3, "highest_NQR_line_MHz": 9.84}, "Tl": {"Vzz_1e21_V_per_m2": -14.2, "asymmetry": 0.65}, "In": {"Vzz_1e21_V_per_m2": -2.62, "asymmetry": 0.92, "isotope": "115In", "quadrupole_coupling_size_MHz": 48.8, "highest_NQR_line_MHz": 7.55}, "As1": {"Vzz_1e21_V_per_m2": -10.2, "asymmetry": 0.78, "Vzz_axis": "along b", "isotope": "75As", "quadrupole_coupling_size_MHz": 76.9, "highest_NQR_line_MHz": 42.2}, "As2": {"Vzz_1e21_V_per_m2": -12.0, "asymmetry": 0.77, "Vzz_axis": "at 73° to its shortest bond (to In)", "isotope": "75As", "quadrupole_coupling_size_MHz": 90.1, "highest_NQR_line_MHz": 49.3}}}, "structure": {"cell": {"a": 16.634, "b": 4.464, "c": 9.57, "beta": 121.69}, "sites": [["Ba", "4i", 0.227, 0, 0.2265], ["Tl", "4i", 0.4337, 0, 0.1058], ["In", "4i", 0.0729, 0, 0.4364], ["As", "4i", 0.1209, 0, 0.7543], ["As", "4i", 0.3641, 0, 0.633]], "relaxed_in": "r²SCAN+rVV10", "starting_structure": "a calculated one from the Alexandria database"}, "ground_state": {"method": "r²SCAN+rVV10", "program": "dft", "energy_above_hull_meV_per_atom": 35, "magnetic_order": "none"}, "notes_on_the_results": {"notes": ["By Löwdin's projections, As1's p orbital along the axis of Vzz holds 1.34 electrons, and the two across it 1.22 each on average; As2's p orbital along the axis of Vzz holds 1.37 electrons, and the two across it 1.21 each on average. These counts move charge from anions to cations, so they compare only between sites with like neighbours, and to about 0.03 electron. In our tests an imbalance of under 0.2 electron followed the gradient poorly.", "Where the asymmetry is near 1, Vzz's sign and axis say little.", "The remaining notes are on the crystal's structure and ground state.", "The crystal's relaxation moved far from the starting structure.", "In r²SCAN+rVV10, a gap as narrow as this crystal's is often half the real one, or less."]}, "run_times": {"this_property": ["r²SCAN+rVV10 single point with electric field gradients (10 atoms, 135 k-points): 16 s on 16 vCPUs (Intel Xeon).", "r²SCAN+rVV10 single point (10 atoms, 135 k-points): 15 s on 16 vCPUs (Intel Xeon).", "Together these used 8.3 vCPU-minutes."]}}